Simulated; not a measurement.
{"formula": "Ni3Ge2", "space_group": "Pmma", "property": "surface energy and work function", "of": {"face": "(0 0 1)", "terminations": ["NiGe, with 2 Ni at 1.17 Å beneath it as cut", "Ge, with 2 Ni at 0.86 Å beneath it as cut"]}, "method": {"name": "r²SCAN on a slab", "program": "dft", "known_error": "In our r²SCAN tests, work functions were 0.2 eV too low on average and up to 0.7 (37 faces of 16 crystals), and five elements' mean surface energies within 21% of measurement; compounds' are untested."}, "notes": ["The slab has no spin, so any moment that Ni would take up at the face is left out.", "The surface stress is rough: in our test on one face of a metal, it went from 0.8 to 1.9 N/m with the mesh and the thickness.", "The cut breaks 32.1 Ni–Ge (2.32 to 2.77 Å) and 10.7 Ni–Ni (2.52 Å) bonds per nm², for the two new faces together.", "The slab's two sides differ, so its energy and stress are their means, and any pair of numbers is in the order of the terminations.", "The slab is bare and stoichiometric. A learned potential (PET-OMat) chose its cut and starting positions, from which r²SCAN relaxed it, with its middle held. A reconstruction may have been missed, and no other thickness was tried."], "caution": "The crystal's structure or ground state is in some doubt; see the notes after the results.", "values": {"mean_surface_energy_J_per_m2": 1.47, "work_function_eV": [4.82, 4.55], "mean_tensile_surface_stress_averaged_over_directions_N_per_m": 1.8, "outer_atoms_move_out_from_slab_middle_A": [{"Ge": 0.0, "Ni": -0.04}, {"Ge": -0.21}]}, "structure": {"cell": {"a": 4.941, "b": 3.787, "c": 6.688}, "sites": [["Ni", "2a", 0, 0, 0], ["Ni", "2d", 0, 0.5, 0.5], ["Ni", "2e", 0.25, 0, 0.3291], ["Ge", "2e", 0.25, 0, 0.6796], ["Ge", "2f", 0.25, 0.5, 0.129]], "relaxed_in": "r²SCAN", "starting_structure": "a calculated one from the Open Quantum Materials Database", "slab": {"atoms": 20, "thickness_A": 13.4, "surface_cell": {"a": 3.79, "b": 4.94, "gamma": 90.0}}}, "ground_state": {"method": "r²SCAN", "program": "dft", "energy_above_hull_meV_per_atom": 10, "magnetic_order": "none"}, "notes_on_the_results": {"notes": ["The remaining notes are on the crystal's structure and ground state.", "The crystal lies 10 meV per atom above another structure of this formula, one built by analogy with a form of Ni₃Sn₂, in space group Pnma."]}, "run_times": {"this_property": ["The learned potential PET-OMat, first guess at the structure, which DFT may not use (10 atoms): 8 s on 4 vCPUs (AMD EPYC).", "The learned potential PET-OMat, screening and relaxations of candidate slabs, 4 runs (at most 112 atoms): from 45 s (1 face) to 5.4 min (14 faces) on 16 vCPUs, summing to 8.1 min.", "r²SCAN relaxation in a fixed cell, 5 runs (cell with vacuum): from 31 s (20 atoms, 80 k-points, 4 steps) to 3.6 min (60 atoms, 30 k-points, 5 steps) on 16 vCPUs (Intel Xeon), summing to 9.9 min.", "r²SCAN single point, 10 runs: from 14 s (10 atoms, 1,785 k-points) to 4.6 min (60 atoms, 60 k-points, cell with vacuum) on 16 vCPUs, summing to 12 min.", "Together these used 8.1 vCPU-hours.", "These runs were for 5 cuts of its faces together."]}}